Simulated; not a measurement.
{"material": "CaSn₀.₅Ti₀.₅O₃/BaGeO₃ on CaSn₀.₅Ti₀.₅O₃(001)", "family": "junctions of perovskite oxides", "design": {"substrate": "CaSn0.5Ti0.5O3", "face": "001", "first": "CaSn0.5Ti0.5O3", "second": "BaGeO3"}, "method": "PAW at 520 eV. Each layer is relaxed in r²SCAN as a strained bulk crystal. Its band edges are those of a dielectric-dependent hybrid, which is PBE0 with its share of exact exchange set once to the inverse of the layer's electronic permittivity in r²SCAN. r²SCAN adds the shifts from a finer k-mesh and from spin–orbit coupling. The potentials at the atoms of an r²SCAN superlattice line up the two layers, whose middles are held while the interfaces relax, and the barriers are the mean of its two interfaces'.", "check_against_measurements": {"summary": "The barrier for holes was compared with five measured junctions (Schafranek et al., 2011; Treske et al., 2015; Baniecki et al., 2017; Kim et al., 2019; Hoffmann et al., 2026), which are too few for a verdict. Two of the five are photoemission values that their authors think 0.3 and 0.4 eV too small, and two more junctions were left out since laboratories disagree. Its mean error was 0.58 eV in a value, more than the measured values' mean size of 0.34 eV, and 0.43 eV in a change between two junctions, which beats predicting no change (0.73 eV) only through one of the five. Two barriers calculated as 1.1 eV were measured as 0.16 and 0.30 eV, and one calculated as −0.54 eV as 0.15 eV. HSE06, which hadn't been chosen beforehand, did better on the same five, with 0.37 eV in a value and 0.16 eV in a change. The barrier for electrons did worse than predicting no change, with a mean error of 1.2 eV on six junctions, whose values were derived from valence offsets and gaps, or from tunnelling fits that their authors call underestimates (Kim et al., 2017 and 2019; Cho et al., 2021). Alloys and the gaps are unchecked.", "properties": {"barrier for holes": {"bar": "missed, with too few cases, an error in a change of 0.43 eV, against a bar of 0.35 and 0.73 for predicting no change, and an error in a value of 0.58 eV, against a bar of 0.17", "least_change_taken_as_resolved": "0.75 eV"}}, "failed": {"barrier for electrons": "an error in a change of 0.83 eV, against a bar of 0.13 and 0.27 for predicting no change"}}, "no_result": "A layer has next to no gap in r²SCAN, so it has no permittivity to set the hybrid by.", "run_times": ["r²SCAN relaxation of a strained layer in the DFT code, 4 runs (20 atoms): 22 to 55 s each on 16 vCPUs (AMD EPYC).", "r²SCAN bands and permittivity of a strained layer in the DFT code (20 atoms): 69 s on 16 vCPUs (AMD EPYC).", "r²SCAN bands and permittivity of a strained layer in the DFT code, with no result: 7 s on 16 vCPUs (AMD EPYC).", "r²SCAN relaxation of the superlattice (120 atoms): 284 s on 16 vCPUs (AMD EPYC)."]}